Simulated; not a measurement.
{"title": "Diffusion of Bi through Ti₂AlC, by Al vacancies", "series": ["Bi in conducting carbides, on a metal's site", "Guests in Ti₂AlC, on the Al site"], "method": "Plane-wave PAW DFT in our DFT code, in a neutral periodic cell of the ideal crystal, of fixed size, at 0 K, with no zero-point energy or spin–orbit coupling. The learned potential PET-OMat-S 1.0 proposed starting structures, and gives none of the values. r²SCAN relaxed them with quicker settings: a 2×2×2 k-mesh, a smearing of 0.2 eV, coarser grids, larger cores for a host's late metals, and plane waves that fade out around 390 eV. r²SCAN's energies are single points at those structures, on a 6×6×5 mesh (interpolated from a coarser one) with that cutoff at 390 eV and a search for lower electronic and magnetic states, and are extrapolated from a smearing of 0.1 eV to none. PBEsol, RPBE and optB86b-vdW gave single points on the coarse mesh, with spin only where r²SCAN has moments and with those structures stretched to each one's own lattice, and take r²SCAN's correction for the mesh.", "search": "The potential found 8 forms and tried 31 paths between them. r²SCAN then made 4 relaxations, screened the saddles that could matter by single points, and made 4 climbing-image elastic bands, from bent starts. No saddle's vibrations were calculated. The search allows one vacancy, within 6.1 Å of the guest, and at most one host atom on a wrong site, so it leaves out clusters of vacancies. This is diffusion through the perfect lattice, while in a real film grain boundaries are often much faster.", "definitions": "The migration barrier is the highest saddle of the lowest path found on which the guest can travel without end, over the defect's lowest form. The pair has to travel as a whole, so the vacancy must also get round the guest, or leave it and come back. A binding energy is positive where the two attract. The activation energies are the highest saddle over the lone guest on its site, with and without the cost of making the vacancy, and hold at low temperature while few guests are paired. But where a vacancy costs less than the binding energy, most guests on these sites are paired in equilibrium, so the one with equilibrium vacancies counts from the pair, and equals the migration barrier. Clusters aren't allowed for. A guest that prefers another sort of site has to pay that difference too. A removed host atom joins its own pure element (hexagonal close-packed Ti; face-centred cubic Al; diamond), so energies for different sites aren't for one equilibrium. A relaxation volume is by how much the defect would swell the crystal at a fixed shape (which the bulk modulus also assumes), and directions are on the conventional cell's three axes.", "known_errors": "Against measurements, the main method's activation energies with equilibrium vacancies, taken at a pure element's chemical potential or midway between the two and not at these records' narrower limits, were 51% off on average (2.25 eV, and at worst 101% too high, for Mo in MoSi₂) for 10 cases in TiC, ZrC, NbC, NiAl, MoSi₂, TiSi₂, CoSi₂ and TiN, and 9 were too high. That misses our mark for the values. The other functionals erred alike. The cell's size and the search's limits explain a part. The rest, which wasn't tested, is probably that real samples are off stoichiometry, and diffuse by clusters of defects or along boundaries. So diffusion in a real film may be many decades faster. The barrier wasn't checked apart from the other terms. In tests, a final mesh 1.6 times as dense moved 9 barriers by 0.01 eV on average (0.4% of their size, and 0.03 eV at most), and 21 vacancies' formation energies by 0.03 eV on average (1.4% of their size, and 0.13 eV at most). Cells of twice the size moved 14 barriers by 0.09 eV on average (3.0% of their size, and 0.39 eV at most), and 12 vacancies' formation energies by 0.07 eV on average (2.3% of their size, and 0.29 eV at most). VASP in our DFT code's place moved 7 barriers by 0.01 eV on average (0.3% of their size, and 0.02 eV at most), and 4 vacancies' formation energies by 0.01 eV on average (0.3% of their size, and 0.02 eV at most). The search can miss a lower path or form. Of 53 routes that a test searched again, twice as hard and with other potentials, 4 ended with a saddle or a resting form over 0.1 eV lower, and 2 with one that much higher, by up to 23% of the barrier. Binding energies are less sure in proportion. The denser mesh moved 7 of them by 0.03 eV on average (9% of their size, and 0.06 eV at most), and the larger cells moved 10 by 0.04 eV (10%, and 0.14 eV at most).", "host": {"name": "Ti₂AlC", "structure": "layered MAX phase", "space_group": "P6_3/mmc (194)", "r²SCAN lattice constants, Å": [3.055, 3.055, 13.717], "r²SCAN bulk modulus, GPa": 147, "supercell": "128 sites, at least 12.22 Å from their images", "formation energy, eV per atom": {"r²SCAN": -0.83, "PBEsol": -0.77, "RPBE": -0.74, "optB86b-vdW": -0.77}, "r²SCAN mean Bader charges, e": {"Ti": 1.45, "Al": -0.82, "C": -2.07}}, "values": {"migration barrier, eV": {"r²SCAN": 0.91, "PBEsol": 0.88, "RPBE": 0.83, "optB86b-vdW": 0.82}, "vacancy's formation energy, eV": {"against pure Al": {"r²SCAN": 3.05, "PBEsol": 3.01, "RPBE": 2.76, "optB86b-vdW": 3.0}}, "activation energy with equilibrium vacancies, eV": {"against pure Al": {"r²SCAN": 3.64, "PBEsol": 3.65, "RPBE": 3.34, "optB86b-vdW": 3.57}}, "binding energy of the lowest pair, eV": {"r²SCAN": 0.32, "PBEsol": 0.24, "RPBE": 0.25, "optB86b-vdW": 0.24}, "activation energy at a fixed concentration of vacancies, eV": {"r²SCAN": 0.59, "PBEsol": 0.63, "RPBE": 0.58, "optB86b-vdW": 0.57}, "r²SCAN binding energy of a pair 5.29 Å apart, partly with the quicker settings, eV": 0.01, "the path's highest hop that moves the guest": {"in which": "the guest moves 2.82 Å", "its top over the lowest pair, eV": {"r²SCAN": 0.74, "PBEsol": 0.79, "RPBE": 0.71, "optB86b-vdW": 0.75}}, "directions": "That barrier is for travel within the (0 0 1) plane or any equivalent. No way in all three dimensions was established. A vacancy that goes further than 6.1 Å from the guest wasn't tried, and might open more directions at that barrier.", "agreement": "r²SCAN, PBEsol, RPBE and optB86b-vdW put the migration barrier from 0.82 to 0.91 eV, a spread of 10% of r²SCAN's value."}, "rates": {"about": "Each is log₁₀ of a rate in s⁻¹, as ν exp(−E/kT) with that functional's energy. ν is 3.8 THz, the frequency in a sine-shaped well of the limiting hop's r²SCAN height, length and mass. That leaves out the entropy and the number of equivalent hops, which can add two or more decades, and an error of 0.1 eV is 0.75 decades at 400 °C.", "one pair's passages over the highest saddle": {"100 °C": {"r²SCAN": 0.3, "PBEsol": 0.8, "RPBE": 1.4, "optB86b-vdW": 1.6}, "400 °C": {"r²SCAN": 5.8, "PBEsol": 6.0, "RPBE": 6.4, "optB86b-vdW": 6.5}, "800 °C": {"r²SCAN": 8.3, "PBEsol": 8.5, "RPBE": 8.7, "optB86b-vdW": 8.7}}}, "the lowest form, in r²SCAN": {"form": "The guest is on a site of Al, 0.12 Å from its centre. Empty site: Al (2.9 Å from the guest).", "guest's nearest atoms' distances, Å": {"Ti": [2.85, 2.85, 2.92, 2.92, 2.97, 2.97], "Al": [3.17, 3.2, 3.24, 3.26, 3.32]}, "guest's Bader charge, e": -1.25, "guest's Bader volume, Å³": 32.7, "guest's moment, μB": 0.0, "relaxation volume, Å³": 5.9, "atoms around the guest (x y z from it, Å)": "Ti 1.51 -0.75 2.30; Ti 1.51 -0.76 -2.30; Ti -1.63 -0.80 2.28; Ti -1.63 -0.80 -2.28; Ti -0.07 1.91 2.28; Ti -0.07 1.91 -2.28; Al 3.17 0.15 0.00; Al -1.68 -2.72 0.00; Al 1.54 2.85 0.00; Al -3.26 0.13 0.00; Al -1.69 2.86 0.00"}, "the highest saddle, in r²SCAN": {"on a hop in which": "an atom of Al moves 3.31 Å", "that atom's nearest atoms' distances, Å": {"Al": [2.53], "Ti": [2.72, 2.73, 3.01, 3.01, 3.01, 3.01], "Bi": [3.0]}, "guest's nearest atoms' distances, Å": {"Ti": [2.9, 2.9, 2.95, 2.95, 2.95, 2.95], "Al": [3.0, 3.23, 3.23, 3.31, 3.31]}, "guest's moment, μB": 0.03, "relaxation volume, Å³": 7.5, "atoms around the guest (x y z from it, Å)": "Ti 1.44 -0.83 -2.37; Ti 1.44 -0.83 2.37; Ti -1.66 -0.84 -2.29; Ti -1.66 -0.84 2.29; Ti -0.10 1.86 -2.29; Ti -0.10 1.86 2.29; Al 2.60 -1.50 0.00; Al 1.52 2.85 0.00; Al -1.71 -2.74 0.00; Al -3.30 0.09 0.00; Al -1.73 2.82 0.00"}, "path": {"about": "Energies here are r²SCAN's with the quicker settings, over form A, which is the lowest with the final ones. These hops can be repeated without end, and each round advances the guest by 2.65 Å along [1 -1 0] on average.", "forms": {"A": {"energy, eV": 0.0, "form": "The guest is on a site of Al, 0.12 Å from its centre. Empty site: Al (2.9 Å from the guest)."}, "B": {"energy, eV": 0.3, "form": "The guest is on a site of Al, 0.0 Å from its centre. Empty site: Al (5.3 Å from the guest)."}}, "hops": [{"from": "A", "to": "B", "in which": "an atom of Al moves 2.95 Å", "top, eV": 0.84}, {"from": "B", "to": "A", "in which": "an atom of Al moves 2.95 Å", "top, eV": 0.84}, {"from": "A", "to": "A", "in which": "an atom of Al moves 3.31 Å", "top, eV": 0.87}, {"from": "A", "to": "A", "in which": "the guest moves 2.82 Å", "top, eV": 0.7}]}, "run_times": ["r²SCAN relaxation of the perfect supercell, in our DFT code (128 atoms): 74 s on 16 vCPUs (AMD EPYC).", "r²SCAN single points at the full cutoff, on the fine mesh with a search for lower electronic states, and on the coarse mesh, in our DFT code, 2 runs (127 to 128 atoms): 352 to 357 s each on 32 vCPUs (AMD EPYC).", "single points in PBEsol, RPBE, optB86b-vdW, in our DFT code, 2 runs (127 to 128 atoms): 167 to 175 s each on 8 vCPUs (AMD EPYC).", "relaxations of a reference crystal or molecule in each functional, in our DFT code, 10 runs (1 to 8 atoms): 4 to 50 s each on 8 vCPUs (AMD EPYC, Intel Xeon, Intel Xeon 6975P-C).", "a search for forms and paths with the learned potential PET-OMat-S 1.0, which only proposes structures (127 atoms): 385 s on 8 vCPUs (AMD EPYC).", "a stretch of the search for the lowest path, which is many r²SCAN relaxations and elastic bands, in our DFT code (127 atoms): 73 s on one H100.", "r²SCAN single points at the full cutoff, on the fine mesh with a search for lower electronic states, and on the coarse mesh, in our DFT code, 6 runs (127 to 128 atoms): 30 to 93 s each on one H100.", "single points in PBEsol, RPBE, optB86b-vdW, in our DFT code, 2 runs (127 to 128 atoms): 10 to 116 s each on one H100.", "a search for single sites' forms with the learned potential PET-OMat-S 1.0, which only proposes structures, 2 runs (127 to 128 atoms): 81 to 171 s each on 4 vCPUs (AMD EPYC, Intel Xeon).", "r²SCAN relaxations of one site, in our DFT code, 2 runs (127 to 128 atoms): 84 to 98 s each on 8 vCPUs (AMD EPYC, AMD EPYC 9755)."]}